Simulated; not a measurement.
{"formula": "Mg4CuAu3", "space_group": "R-3m", "property": "orbital make-up of the electronic states", "method": {"name": "r²SCAN, with Löwdin's projections of the states", "program": "our DFT code", "known_error": "In our tests on 61 crystals, our DFT code and VASP agreed within 0.05 eV on a centre and 1 point on a share nine times in ten, but another choice of orbitals often changes a share by 10 to 60% of itself, and typically moves a centre by 0.1 eV, or by 0.3 for an early metal's d and 0.7 for a metal's p."}, "notes": ["Our DFT code projects the states on free atoms' orbitals, made orthogonal by Löwdin's method, and our own script averages over energy, so counts and shares are approximate.", "A shell's centre is the mean energy of the middle 80% of its filled states, over all its element's atoms, and its marks are the means around their 10% and 90% points. Its count includes its share of the bonds, so a formally empty shell has one too.", "Energies are from the Fermi level, and states are counted down to −12 eV. A shell may have gaps between its marks, so its centre is a mean and needn't be a level. Weight in a distant band can pull a mark far out, and the centre too.", "Densities of states are of both spins, and are converged to about 5%, except beside narrow peaks and in dips. Those at the Fermi level are averaged over about 0.1 eV, so beside a steep edge they take in its tail.", "These states are calculated without spin–orbit coupling, which would split Au 5d."], "caution": "Some of these results are doubtful; see the notes after them.", "structure": {"cell": {"a": 4.571, "c": 22.484}, "sites": [["Mg", "6c", 0, 0, 0.1244], ["Mg", "6c", 0, 0, 0.3748], ["Cu", "3a", 0, 0, 0], ["Au", "3b", 0, 0, 0.5], ["Au", "6c", 0, 0, 0.2537]], "relaxed_in": "r²SCAN", "starting_structure": "a calculated one from the Alexandria database"}, "values": {"filled_shells": {"Cu 3d": {"electrons_per_atom": 9.9, "centre_eV": -2.96, "lower_mark_eV": -3.7, "upper_mark_eV": -2.5}, "Au 5d": {"electrons_per_atom": 9.8, "centre_eV": -5.18, "lower_mark_eV": -6.1, "upper_mark_eV": -4.1}}, "states_at_the_fermi_level_per_eV_per_atom": 0.28, "mean_states_per_eV_per_atom_in_ranges_from_the_fermi_level": {"−1.5 to 0 eV": 0.29, "−0.3 to 0 eV": 0.27, "0 to 0.3 eV": 0.28, "0 to 1.5 eV": 0.26}, "shares_at_the_fermi_level_percent": {"Au 5d": 6, "Cu 3d": 2, "the rest": 91}, "states_at_the_fermi_level_per_eV_per_atom_of_its_element": {"Cu 3d": 0.055, "Au 5d": 0.046}}, "ground_state": {"method": "r²SCAN", "program": "our DFT code", "energy_above_hull_meV_per_atom": 22, "magnetic_order": "none"}, "notes_on_the_results": {"notes": ["Within 1.5 eV of the Fermi level the density of states, per eV and atom and averaged over about 0.1 eV, is highest (0.31) at −1.25 eV. Within 1.5 eV of the Fermi level it is lowest (0.23) at +0.95 eV.", "The rest of the states lies in shells that aren't named, such as most elements' outer s, or in no orbital, as between the atoms. At the Fermi level it is so large that the named shells are a poor description. Most metals' empty p shells aren't projected on, so their neighbours' counts and shares take in part of that weight."]}, "run_times": {"this_property": ["Our DFT code, r²SCAN single point with density of states (8 atoms, 9×9×9 k-mesh, 17×17×17 k-mesh for the density of states): 21 s on 16 vCPUs (AMD EPYC)."]}}